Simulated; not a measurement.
{"formula": "Na2PbI4", "space_group": "Cmmm", "property": "point defect", "of": {"defect": "I vacancy", "site": ["I", "4g", 0.2434, 0, 0]}, "method": {"name": "r²SCAN+rVV10 supercell at one k-point, searched from several starting structures in PBEsol, corrected for its size, and set against HSE06's band edges", "program": "VASP 6.6.1, with our DFT code for the band edges and the permittivity, and pydefect 0.10.1 for the correction", "known_error": "Seven anion vacancies' levels were 0.6 eV from measured ones on average; formation energies were 0.5 eV off for Schottky and Frenkel pairs, nearly all in halides, and a like calculation of neutral oxygen vacancies was 0.8 eV off."}, "notes": ["Charges from +1 to −3 were calculated, in a supercell of 56 atoms whose images lie 12.8 Å apart. There, at one mean-value k-point, away from Γ, VASP relaxed 14 defect structures with PBEsol, and then, with r²SCAN+rVV10, the best at each charge that the defect held. A relaxation stops, often at its first step in the second functional, once it is predicted to gain under 4 meV more in the first or 8 meV in the second, and that gain is counted. One that runs out of steps may have up to 50 meV left. The size correction (after Kumagai and Oba) uses a static permittivity of 6.7 to 13.7 by axis. Of two sites it is on the one that is lowest at a charge of +1, by 0.09 eV in PBEsol. Its other charges were started only there, and on another site its levels may differ.", "In such a compound of Pb, HSE06's gap may be too wide as well as too narrow, and the levels' depths err with it. The edges' error also passes into the formation energies of charged states, and of those with a shallow or localised carrier.", "The remaining notes are on the crystal's structure and ground state.", "Without spin–orbit coupling, the gap in r²SCAN+rVV10 of a halide of Tl or Pb is typically about 10% too narrow.", "With spin–orbit coupling a gap in r²SCAN+rVV10 is usually too narrow, so it needn't be nearer the real one than the gap without."], "caution": "Some of these results are doubtful; see the notes after them.", "values": {"host_band_gap_eV": 3.57, "stable_charges": [1, 0, -1], "further_charges_may_be_stable": true, "transition_levels": [{"charges": "+1/0", "above_valence_band_eV": 2.14, "below_conduction_band_eV": 1.42}, {"charges": "0/-1", "above_valence_band_eV": 2.48, "below_conduction_band_eV": 1.08}], "formation_energy_with_fermi_level_at_valence_band_top_eV": {"+1": -0.62, "0": 1.52, "-1": 4.01}, "formation_energy_with_fermi_level_in_mid_gap_eV": 1.16, "growth_for_these_energies": {"favours_the_defect": "most", "chemical_potentials_from_elements_at_0_K_eV": {"I": -1.1}, "in_equilibrium_with": ["elemental Pb", "solid PbI₂ from the Materials Project"]}, "opposite_growth": {"chemical_potentials_from_elements_at_0_K_eV": {"I": -1.06}, "in_equilibrium_with": ["I₂ gas at 1000 K and 1 bar"], "adds_to_formation_energy_eV": 0.04}, "unpaired_electrons": {"+1": 0, "0": 1, "-1": 0}, "capture_of_a_carrier": {"charge_before": 0, "captures": "hole", "zero_phonon_line_eV": 2.14, "relaxation_energy_eV": 0.94, "mean_phonon_energy_meV": 10, "huang_rhys_factor": 95.8, "classical_barrier_to_nonradiative_capture_eV": 0.39, "emission_peak_if_radiative_eV": 1.2, "emission_width_at_300_K_eV": 0.52}}, "structure": {"cell": {"a": 8.981, "b": 12.824, "c": 4.543}, "sites": [["Na", "4e", 0.25, 0.25, 0], ["Pb", "2c", 0.5, 0, 0.5], ["I", "4g", 0.2434, 0, 0], ["I", "4j", 0, 0.2481, 0.5]], "relaxed_in": "r²SCAN+rVV10", "starting_structure": "a calculated one from the Alexandria database"}, "ground_state": {"method": "r²SCAN+rVV10", "program": "our DFT code", "energy_above_hull_meV_per_atom": 2, "magnetic_order": "none"}, "notes_on_the_results": {"notes": ["Aligned by the mean electrostatic potential, HSE06's valence-band top lies 0.26 eV below r²SCAN+rVV10's, and its conduction-band bottom 0.12 eV above r²SCAN+rVV10's, whose gap is 3.18 eV with the supercell's settings. These values leave out spin–orbit coupling, which narrows the ground state's gap by 0.64 eV. Unless it is said below, a deep level stays put while those edges move, so its depth changes by that edge's shift.", "At a charge of +1, its 2 nearest Na (at first 3.21 Å away) move about 0.2 Å outwards, and its 2 nearest Pb (at first 3.24 Å away) move about 0.15 Å outwards. At a charge of 0, with one unpaired electron and 70% of the atoms' spin on two Pb, its 2 nearest Na (at first 3.21 Å away) move about 0.1 Å outwards, and its 2 nearest Pb (at first 3.24 Å away) move about 0.35 Å inwards. At a charge of −1, its 2 nearest Na (at first 3.21 Å away) move by up to 0.1 Å outwards and 0.2 Å inwards, and its 2 nearest Pb (at first 3.24 Å away) move about 0.5 Å inwards. At a charge of −3, its 2 nearest Na (at first 3.21 Å away) move about 0.15 Å outwards, and its 2 nearest Pb (at first 3.24 Å away) move about 0.5 Å inwards.", "These energies put the crystal 2 meV per atom above its competing phases of other formulas, which is within the functional's error, so it is taken as level with them, which narrows the chemical potentials' range or fixes them.", "At a charge of 0 the defect can capture a hole from the valence-band top, which frees 2.14 eV. The atoms then move, by 12.1 amu^½ Å in mass-weighted distance, and give 0.94 eV to phonons, so the emission peaks at 1.20 eV. Of that relaxation, 0.20 eV is the correction for the cell's size, mostly for the ions' polarisation beyond it. The motion and its forces are only those within the cell. By the forces that set off that motion, the phonons' mean energy is 10 meV, and so the Huang–Rhys factor is 96. That makes the band 0.23 eV wide at half its height in the cold, and 0.52 eV at 300 K. The two states' parabolas cross 0.39 eV up, which is the classical barrier to capture without light. Any error in HSE06's gap passes into these energies. Stiff modes rule the phonons' mean energy, so the Huang–Rhys factor is a lower bound. In our tests in GaN, this method's emission peaks were 0.15 to 0.9 eV too low.", "At a charge of −3 the defect has more electrons than its kind usually holds. The extra electrons may be trapped on the host's atoms beside it, and no run shows whether they would be lower if trapped far away.", "At a charge of −3, but for the move of the conduction-band bottom to HSE06's, electrons are bound hardly more deeply than in the perfect crystal, if at all, and may lie on the host. So that charge isn't counted. Whether a charge more negative than −1 is stable isn't known, since that turns on an energy that this method can't give.", "These numbers aren't settled, and are only for information. With the Fermi level at the valence-band top, the formation energy came out at 7.38 eV at a charge of −2 and 10.51 eV at −3. Counted from the valence-band top, the runs put the level (−1/−3) at 3.25 eV.", "I₂ is taken as no richer than at 1000 K and 1 bar, and all else is at 0 K. With the Fermi level less than 0.62 eV above the valence-band top its energy is below zero, so it would form until it had pushed the Fermi level back."]}, "run_times": {"this_property": ["Our DFT code, r²SCAN single point, 2 runs (7 atoms): 7 s (32 k-points) and 9 s (144 k-points) on 4 vCPUs (Intel Xeon).", "Our DFT code, r²SCAN single point with band energies, 3 runs (7 atoms): from 6 s (105 k-points, bands at 4 k-points) to 9 s (32 k-points, bands at 64 k-points) on 4 vCPUs, summing to 22 s.", "Our DFT code, HSE06 single point with band energies (7 atoms, 36 k-points, bands at 5 k-points): 66 s on 16 vCPUs (Intel Xeon).", "Our DFT code, r²SCAN DFPT Γ-point phonons, permittivity and Born charges with their ground state (7 atoms, 32 k-points, 150-point k-mesh for the density and further k-points of its own for the field's response): 26 s on 16 vCPUs (Intel Xeon).", "pydefect, finite-size charge corrections, 17 runs: 2 to 4 s each on 4 vCPUs, summing to 43 s.", "Its runs, timed or not, include those on the perfect crystal, and any on an element, but not those behind its hull of competing phases."]}}